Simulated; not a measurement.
{"formula": "Sr3YFe2O9", "space_group": "P-3m1", "property": "band gap", "method": {"name": "HSE06, without phonons or spin–orbit coupling", "program": "dft", "known_error": "In our tests HSE06 and r²SCAN disagreed on which magnets are half-metals, as on Co₂MnSi and Co₂FeSi, and we have no test of one spin's gap against measurement."}, "notes": ["HSE06 exaggerates a metal's splitting of the spins, and can make a half-metal of one that really has no such gap, or no moments.", "The calculation keeps the crystal's symmetry, so it could miss a gap that needs orbitals or charges to order, or atoms to pair.", "The remaining notes are on the crystal's structure and ground state.", "r²SCAN+U can choose the wrong magnetic order, or give one to a crystal that really has none."], "caution": "The crystal's structure or ground state is in some doubt; see the notes after the results.", "structure": {"cell": {"a": 5.587, "c": 6.997}, "sites": [["Sr", "1a", 0, 0, 0], ["Sr", "2d", "1/3", "2/3", 0.3046], ["Y", "1b", 0, 0, 0.5], ["Fe", "2d", "1/3", "2/3", 0.8387], ["O", "3e", 0.5, 0, 0], ["O", "6i", 0.1764, 0.8236, 0.6897]], "relaxed_in": "r²SCAN+U (U = 2.5 eV on Fe)", "starting_structure": "a calculated one from the Alexandria database"}, "values": {"band_gap_eV": 0.0, "gap_of_one_spin_eV": 2.48, "sizes_of_the_largest_moments_within_atomic_spheres_μB": {"Fe": 3.18}}, "ground_state": {"method": "r²SCAN+U", "program": "dft", "energy_above_hull_meV_per_atom": 77, "band_gap_eV": 0.0, "magnetic_order": "ferromagnetic"}, "notes_on_the_results": {"notes": ["It is a half-metal in HSE06: the minority spin has a gap of 2.48 eV, with the Fermi level about 0.8 eV above the gap's lower edge.", "In r²SCAN+U it is a half-metal too.", "The remaining notes are on the crystal's structure and ground state.", "The Fe ions lie on a symmetry axis and, by a rough count from the net moment, may have their d level partly filled, and no run started from a Jahn–Teller distortion that alternates from ion to ion. So r²SCAN+U could have missed a gap that needs such a distortion, or an order of the orbitals or charges.", "The crystal comes out as a metal with its U, which suits insulators: a U favours moments, and an order of charges or orbitals that would open a gap can be missed."]}, "run_times": {"this_property": ["HSE06 single point with band energies, 2 runs (15 atoms, 100 k-points, bands at 6 k-points, spin-polarised): 96 to 99 s each on 16 vCPUs (AMD EPYC).", "PBEsol+U single point, 6 runs (15 atoms, 18 k-points, spin-polarised): 8 to 14 s each on 4 vCPUs (AMD EPYC), summing to 70 s.", "PBEsol+U search for the lowest filling of the orbitals (15 atoms, 18 k-points, spin-polarised, light settings): 72 s on 4 vCPUs (AMD EPYC).", "Together these used 61 vCPU-minutes."]}}